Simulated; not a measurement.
{"formula": "KAs2Se4", "space_group": "P-1", "property": "refractive index and optical absorption", "method": {"name": "r²SCAN+rVV10 by independent particles, moved to HSE06's gap, without excitons, local fields, phonons or spin–orbit coupling", "program": "dft", "known_error": "In our tests on 54 crystals with direct gaps over 1.2 eV, it missed the refractive index measured below the gap by 3% on average, while Abbe numbers were about a quarter too high, and absorption near the edge was often only half the measured."}, "notes": ["The onsets share the error of HSE06's gap. In our tests on 150 semiconductors to which it gave 1 to 4 eV, HSE06 missed the measured gap by 0.3 eV on average, and was up to about 1 eV too narrow in ionic ones.", "Coordinates of k are in the reciprocal axes of the conventional cell.", "The remaining notes are on the crystal's structure and ground state.", "The gap in r²SCAN+rVV10 is typically 20 to 30% too narrow, by our tests."], "structure": {"cell": {"a": 6.508, "b": 6.538, "c": 9.172, "alpha": 85.43, "beta": 80.33, "gamma": 76.58}, "sites": [["K", "2i", 0.1743, 0.1922, 0.0692], ["As", "2i", 0.1854, 0.1473, 0.5511], ["As", "2i", 0.3996, 0.5886, 0.3278], ["Se", "2i", 0.0619, 0.6812, 0.2344], ["Se", "2i", 0.1462, 0.7973, 0.6138], ["Se", "2i", 0.4093, 0.5987, 0.9029], ["Se", "2i", 0.4811, 0.0892, 0.7278]], "relaxed_in": "r²SCAN+rVV10", "starting_structure": "a calculated one from the Open Quantum Materials Database"}, "values": {"refractive_index_at_long_wavelengths": 3.1, "electronic_permittivity": 9.64, "refractive_index_at_589_nm": 3.91, "refractive_index_at_589_nm_by_polarisation": {"at 28° from b": 3.03, "at 44° from c": 3.91, "at 31° from a": 4.61}, "birefringence_at_long_wavelengths": 0.74, "birefringence_at_589_nm": 1.578, "abbe_number": null, "onset_of_direct_absorption_at_1_per_μm_eV": 2.16, "onset_above_band_gap_eV": 0.38, "onset_of_direct_absorption_at_10_per_μm_eV": 2.3, "direct_absorption_at_589_nm_per_μm": 0, "efficiency_of_an_ideal_solar_cell_0.5_μm_thick_by_direct_absorption_percent": 15.2}, "ground_state": {"method": "r²SCAN+rVV10", "program": "dft", "energy_above_hull_meV_per_atom": 0, "magnetic_order": "none"}, "notes_on_the_results": {"notes": ["Every transition is moved up by 0.51 eV, which makes the least direct gap 2.15 eV, as in HSE06. The band gap in HSE06 is 1.78 eV, and without phonons nothing is absorbed between the two.", "The transition across r²SCAN+rVV10's least direct gap, at a point near k = (0.17, −0.04, 0.38), is weak: its Kane energy 2|p|²/m is 0.56 eV, as a mean over polarisations. The first transition at that point whose mean Kane energy is 1 eV or more lies 0.79 eV higher.", "Some polarisation reaches 1 per μm at 2.15 eV, and at 2.29 eV all of them do, a spread of 0.14 eV. The first polarisation lies at 24° from a and the last at 14° from b, 83° apart.", "Up to 9 eV, the mean ε₂, smoothed by 0.1 eV, has a peak of 17 at 3.2 eV.", "The mean index rises by 0.8484 from 656 to 486 nm, for an Abbe number of 3.4, which doesn't count, since the crystal absorbs at or near those wavelengths.", "Sunlight (AM1.5G) offers 20.2 mA/cm² above the band gap of 1.78 eV, of which a film 500 nm thick on a mirror, with no reflection at its front, absorbs 11.2 by direct transitions. With only the radiative loss of a perfect absorber with that gap, a film's efficiency would be 15.2%. With so indirect a gap a real film also absorbs with a phonon's help, as silicon does, and could be far more efficient."]}, "run_times": {"this_property": ["HSE06 single point with band energies (14 atoms, 48 k-points, bands at 11 k-points): 44 s on 32 vCPUs (Intel Xeon).", "r²SCAN+rVV10 single point with independent-particle optics (14 atoms, 60 k-points, 171 bands, k·p interpolation between the k-points): 49 s on 16 vCPUs (Intel Xeon).", "r²SCAN+rVV10 single point with independent-particle optics (14 atoms, 60 k-points, 1 k-point for the optics, 26 empty bands): 26 s on 16 vCPUs (Intel Xeon).", "Together these used 43 vCPU-minutes."]}}